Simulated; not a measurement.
{"formula": "Ca4GeN4", "space_group": "P-1", "property": "effective masses", "method": {"name": "r²SCAN without spin–orbit coupling or phonons, as the bare bands' conductivity masses, averaged over each edge's carriers at 300 K", "program": "The DFT code and BoltzTraP2 26.3.1", "known_error": "In our tests against HSE06 with spin–orbit coupling, r²SCAN's mean masses were 8% off for the electrons of 12 semiconductors and 13% off for the holes of nine, which were mostly too light."}, "notes": ["A carrier's mass is the harmonic mean over directions.", "The distance to the next band is the least at one k-point, among the states within 0.1 eV of the edge.", "Coordinates of k are in the reciprocal axes of the conventional cell.", "The remaining notes are on the crystal's structure and ground state.", "The gap in r²SCAN is typically 20 to 30% too narrow, by our tests."], "caution": "Some of these results are doubtful; see the notes after them.", "values": {"electron_mass_mₑ": 0.38, "electron_masses_by_direction_mₑ": {"at 14° from [10−1]": 0.34, "at 10° from [1−11]": 0.36, "at 12° from b": 0.46}, "electron_density_of_states_mass_mₑ": 0.37, "effective_density_of_conduction_states_at_300_K_per_cm3": 5.6e+18, "conduction_bottom_at": "Γ", "distance_to_the_next_conduction_band_eV": 1.04, "hole_mass_mₑ": 2.7, "hole_masses_by_direction_mₑ": {"at 26° from [10−1]": 1.5, "at 17° from [111]": 3.3, "at 21° from [1−11]": 8.9}, "hole_density_of_states_mass_mₑ": 4.5, "effective_density_of_valence_states_at_300_K_per_cm3": 2.4e+20, "valence_top_at": "zone-boundary point k = (0.5, 0.5, 0)", "distance_to_the_next_valence_band_eV": 0.01}, "structure": {"cell": {"a": 5.884, "b": 6.026, "c": 8.759, "alpha": 71.83, "beta": 80.01, "gamma": 68.28}, "sites": [["Ca", "2i", 0.2183, 0.4362, 0.3299], ["Ca", "2i", 0.2328, 0.9558, 0.1095], ["Ca", "2i", 0.2676, 0.7813, 0.5197], ["Ca", "2i", 0.2719, 0.5088, 0.9317], ["Ge", "2i", 0.279, 0.1535, 0.7478], ["N", "2i", 0.0233, 0.2923, 0.8944], ["N", "2i", 0.1008, 0.1718, 0.5815], ["N", "2i", 0.4721, 0.3666, 0.6937], ["N", "2i", 0.4867, 0.8296, 0.855]], "relaxed_in": "r²SCAN", "starting_structure": "a calculated one from the Open Quantum Materials Database"}, "ground_state": {"method": "r²SCAN", "program": "dft", "energy_above_hull_meV_per_atom": 16, "magnetic_order": "none"}, "notes_on_the_results": {"notes": ["HSE06 puts the valence top at Γ, so the holes' masses may differ from these.", "The remaining notes are on the crystal's structure and ground state.", "The crystal lies 16 meV per atom above another structure of this formula, one from the Materials Project in space group P2_1/c."]}, "run_times": {"this_property": ["r²SCAN single point with band energies, 5 runs (18 atoms, 32 k-points): from 12 s (bands at 99 k-points) to 46 s (bands at 320 k-points) on 16 vCPUs (AMD EPYC), summing to 2.0 min.", "BoltzTraP2, band interpolation and Boltzmann transport (18 atoms, 6 bands, 623 irreducible k-points): 12 s on 4 vCPUs (AMD EPYC).", "Together these used 33 vCPU-minutes."]}}